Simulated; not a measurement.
{"formula": "CaMnB4", "space_group": "Cmmm", "property": "magnetic ground state among collinear orders", "method": {"name": "r²SCAN", "program": "dft", "known_error": "On metals of V to Ni other than oxides and halides in our tests, it told rightly whether a magnet has a net moment or is an antiferromagnet in 82 of 96, made strong magnets' net moments 14% too large on average, and gave moments to 13 of 22 that have no magnetic order. Its competing phases and elements may have used any of our builds. Put on one zero, their energies agreed within 0.13 meV per atom in nine of ten, but about one magnetic run in fifty ended in another state."}, "notes": ["The moments are spins alone, and a site's is that within a sphere whose radius is about 0.4 of its atom's shortest bond.", "A label such as B1 counts that element's sites, in the structure's order.", "Plain r²SCAN's moments in the antiferromagnetic metals that we tested were about right where the measured ones are large, but 1 to 2 μB too high where those are about 2 μB or less. Plain r²SCAN also gives moments, small or large, to many metals that have no magnetic order."], "caution": "Some of these results are doubtful; see the notes after them.", "values": {"magnetic_order": "antiferromagnetic", "kind_of_order_is_decided_in_this_method": true, "net_moment_μB_per_formula_unit": 0.0, "site_moments_μB": {"Mn": [2.07, -2.07], "B1": [0.04, -0.04], "B3": [0.03, -0.03]}, "list_of_orders": [{"order": "the ground state's order (spins opposed in all of the Mn–Mn pairs at 2.54 Å, none at 3.35 Å, all at 4.83 Å and none at 5.97 Å)", "energy_meV_per_magnetic_atom": -100}, {"order": "spins opposed in all of the Mn–Mn pairs at 2.54 Å, all at 3.35 Å, 1/3 at 4.83 Å and all at 5.97 Å", "energy_meV_per_magnetic_atom": -65}, {"order": "spins opposed in all of the Mn–Mn pairs at 2.54 Å, all at 3.35 Å, 1/3 at 4.83 Å and half at 5.97 Å", "energy_meV_per_magnetic_atom": -60}, {"order": "spins opposed in all of the Mn–Mn pairs at 2.54 Å, none at 3.35 Å, 1/3 at 4.83 Å and half at 5.97 Å", "energy_meV_per_magnetic_atom": -58}, {"order": "parallel spins", "energy_meV_per_magnetic_atom": 0}]}, "structure": {"cell": {"a": 7.324, "b": 9.409, "c": 3.365}, "sites": [["Ca", "4i", 0, 0.1971, 0], ["Mn", "4g", 0.3295, 0, 0], ["B", "4h", 0.1305, 0, 0.5], ["B", "4j", 0, 0.4091, 0.5], ["B", "8q", 0.2213, 0.3439, 0.5]], "relaxed_in": "r²SCAN", "starting_structure": "a calculated one, made by putting other elements into a structure from the Materials Project or the Crystallography Open Database and relaxing it with the learned potential PET-OMat"}, "ground_state": {"method": "r²SCAN", "program": "dft", "energy_above_hull_meV_per_atom": 12}, "notes_on_the_results": {"notes": ["By their coarse meshes of k-points, the list's energies can be several meV off.", "Spins are opposed in all of the Mn–Mn pairs at 2.50 Å and in none at 3.36 Å. The spins form alternating (110) layers, 2.0 to 3.8 Å apart.", "This is the lowest state found from 18 collinear starts. The list's distances and energies, per Mn, are from rougher runs with fewer k-points, on the structure relaxed from parallel spins. With the two compared states relaxed and with the full k-points, this state lies 109 meV per Mn below parallel spins. The list leaves out further states, from −50 up."]}}